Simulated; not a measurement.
{"formula": "Rb3Au3Bi2", "space_group": "R-3m", "property": "spin–orbit splittings at the band edges", "method": {"name": "r²SCAN with spin–orbit coupling", "program": "dft", "known_error": "In our tests on 11 semiconductors with no atom heavier than tellurium, r²SCAN's split-off energies were typically 5% under the measured ones (in Carrier and Wei, arXiv:cond-mat/0403409), while its gaps are usually too narrow, and its spin splittings have had only one test against measurement (Sakano et al., arXiv:1205.3005)."}, "notes": ["The bands, and so the gap, were made self-consistent with spin–orbit coupling, with no atom moved.", "The crystal has an inversion, which with time reversal keeps every level twofold, so no band's spins are split.", "Coordinates of k are in the reciprocal axes of the conventional cell.", "The remaining notes are on the crystal's structure and ground state.", "Without spin–orbit coupling, the gap in r²SCAN+rVV10 of a compound of Pb, Bi or Po can be far wider than the real one, as it is in PbTe and Bi₂Te₃.", "With spin–orbit coupling a gap in r²SCAN+rVV10 is usually too narrow, so it needn't be nearer the real one than the gap without."], "values": {"r²SCAN_gap_without_the_coupling_eV": 1.16, "r²SCAN_gap_with_the_coupling_eV": 0.98, "valence_top_at": "near k = (0.17, 0.42, 1)", "conduction_bottom_at": "zone-boundary point k = (0, 0, 1.5)", "valence_spin_splitting_meV": 0, "valence_spin_splitting_coefficient_α_eV_Å": 0, "conduction_spin_splitting_meV": 0, "conduction_spin_splitting_coefficient_α_eV_Å": 0}, "structure": {"cell": {"a": 6.427, "c": 22.165}, "sites": [["Rb", "3a", 0, 0, 0], ["Rb", "6c", 0, 0, 0.4219], ["Au", "9d", 0.5, 0, 0.5], ["Bi", "6c", 0, 0, 0.2586]], "relaxed_in": "r²SCAN+rVV10", "starting_structure": "a calculated one, made by putting other elements into a structure from the Materials Project or the Crystallography Open Database and relaxing it with the learned potential PET-OMat"}, "ground_state": {"method": "r²SCAN+rVV10", "program": "dft", "energy_above_hull_meV_per_atom": 0, "magnetic_order": "none"}, "notes_on_the_results": {"notes": ["Without the coupling, neither edge is a threefold level that lies clear of the other bands, so no split-off energy is given."]}, "run_times": {"this_property": ["r²SCAN single point, 2 runs (8 atoms): 6 s (36 k-points) and 13 s (196 k-points) on 4 vCPUs (AMD EPYC).", "r²SCAN single point with band energies, 2 runs (8 atoms, 36 k-points): 15 s (bands at 36 k-points) and 18 s (bands at 49 k-points) on 4 vCPUs (AMD EPYC).", "r²SCAN+SOC single point with band energies (8 atoms, 36 k-points, with a search for the band edges over many further k-points): 11 s on 16 vCPUs (AMD EPYC).", "Together these used 6.4 vCPU-minutes."]}}